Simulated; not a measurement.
{"reaction": "[Cu(H₂PO₂)(H₂O)₅]⁺ + e⁻ ⇌ [Cu(H₂PO₂)(H₂O)₂] + 3 H₂O", "what": "Reduction of Cu(II) with 1 × hypophosphite, at a net charge of +1, to Cu(I), with no proton", "ligand": {"name": "hypophosphite", "as_a_neutral_molecule": "H₃PO₂", "SMILES_without_its_movable_protons,_and_with_its_donors_numbered": "[O-:1][PH2]=[O:2]"}, "about": "An equilibrium in water at 25 °C and infinite dilution, of the sort that decides what wet etches, cleans and polishes dissolve and keep in solution. A complex here has one central atom, and is given in its lowest form found, with whatever number of bound waters that has. Ions and ligands are crossed to fill series, so many of these species would really precipitate, polymerise or react further, or form too slowly to be seen, and none of that is considered.", "series": ["Reduction of M(II) with 1 × hypophosphite, at a net charge of +1, to M(I), with no proton", "Reduction of Cu(II) with 1 × L, at a net charge of +1, to Cu(I), with no proton", "Reduction of Cu(II) with n × hypophosphite, at a net charge of +2 − n, to Cu(I), with no proton", "Reduction of Cu(II) with 1 × hypophosphite, at a net charge of q, to Cu(I), with no proton"], "method": {"solvent": "There are two models of the water, both inside a continuum. The fuller one gives each solute 12 explicit outer waters, beyond any that are bound to its centre. The other has no outer waters. The continuum has no hydrogen bonds, and hydrates small or highly charged ions too weakly, so without outer waters a reaction that neutralises charge is often too favourable by many powers of ten.", "structures": "The learned potential OrbMol-v2, with a cheap continuum and corrections from DFT, searched the number of bound waters, the donors, the protons' places, the shape and the conformation. The lowest forms were then relaxed in B3LYP-D4 by PySCF, in C-PCM water with SMD's radii, with def2-SVP on H to F, def2-TZVP on heavier atoms (less the main groups' f functions), and diffuse functions on N, chalcogens and halogens. They were ranked by their free energy in ωB97M-V, the main method, less 8 kJ/mol for each bound water, which is our estimate of its gain from outer waters. The lowest was given outer waters, as were any close second and any likely form with one or two more bound waters, which may last only among outer ones. The lowest of those was then taken, by that method and the potential's vibrations, or by DFT's own where those were in doubt. It's used in every method. The model with no outer waters uses the form from which that cluster was begun, which needn't be its own lowest. Except under its clusters, a species is described below as it is with no outer waters.", "outer_waters": "The learned potential searched about 250 arrangements of the outer waters on that form, and B3LYP-D4 relaxed the whole of the likeliest cluster in which the solute keeps its protons and ligands. Its vibrations are from one-sided differences of DFT's forces, less the potential's estimate of their anharmonic error. A solute X has the chemical potential of X(H₂O)₁₂, less that of (H₂O)₁₂ at a twelfth of the liquid's concentration. One minimum so stands for the liquid's many arrangements. Bound waters may come off as it relaxes, which leaves more than 12 outer ones, and those further ones are subtracted at water's own chemical potential. The solute's conformation isn't searched again among the waters, so it may keep an inner hydrogen bond that they would really open. A free ligand, or an ion with only water's ligands, usually has the mean of two or three independent searches. Any CCSD(T) value with outer waters is ωB97M-V's, plus what CCSD(T) changes in the reaction without them, in which each proton is for this counted as H₃O⁺ less H₂O. There is none if a species has another form among the waters.", "free_energies": "All methods share the terms for nuclear motion: a rigid rotor with B3LYP-D4's unscaled harmonic vibrations, from differences of its forces, with Grimme's free-rotor entropy for modes under about 100 cm⁻¹. Small imaginary wavenumbers, which waters' nearly free turns often give, count as real. The terms include the spin's multiplicity and the symmetry number, which for a complex and its clusters is that of its donors on the nearest ideal polyhedron, halved if it's chiral and its ligand isn't. A linear complex has the whole molecule's, if that is larger. Other forms, conformers and orbital degeneracy aren't counted. Solutes are at 1 mol/L, and water is the pure liquid.", "energies": "Final energies are single points by PySCF, in the def2-TZVPD basis with density fitting, in SMD's continuum of water at 25 °C, with SMD18's radii for Br and I and at least 2 Å for each metal. Elements past Kr have def2's scalar-relativistic core potentials, and there is no other relativity, no spin–orbit coupling and no counterpoise correction. The second continuum is C-PCM, with 1.2 times the van der Waals radii (1.32 Å for H, and at least 2.4 Å for metals) and no surface tensions. The values in a vacuum are on the same structures. There most ions with two or more negative charges don't bind their last electrons, which only the basis holds in. Open shells are unrestricted. Several fillings of the centre's open shell were tried where its levels lie close.", "water": "With outer waters, a water molecule's chemical potential is the step from (H₂O)₁₂ to (H₂O)₁₃, by the means of about 16 searches of each. Without them, it's that of one molecule in the continuum, at 55.34 mol/L.", "protons": "With outer waters, the proton's chemical potential is calculated, as the step from (H₂O)₁₂ to H⁺(H₂O)₁₂. Without them it isn't calculated: its hydration free energy is −1112.5 kJ/mol, which Tissandier and colleagues derived from measurements (as given by Kelly, Cramer and Truhlar, J. Phys. Chem. B 111, 408).", "electrons": "The electron is at the standard hydrogen electrode, with H₂ gas at 1 bar calculated in the same method.", "properties": "Charges, spins and Wiberg's bond orders are of ωB97M-V's orbitals in SMD, in intrinsic atomic orbitals that are built on the free atoms' Hartree–Fock orbitals. The frontier levels are that calculation's too, where the lowest empty one is often a diffuse state, and the dipole is about the centre of mass.", "tests": "Of 464 species that were searched again with twice the starts, 13 came out over 14 kJ/mol lower with outer waters, which is 2.5 powers of ten in a constant, and 13 as much higher. The largest fall was 25 kJ/mol. Of 925 searches of outer waters on ions that had several, 1 ended over 25 kJ/mol above their middle one, or the lower of two. Such a stray is left out, but wouldn't be noticed in a complex with a ligand, which nearly always has only one. In 189 reactions with no outer waters, ωB97M-V/def2-QZVPPD was 2.9 kJ/mol from the main method on average (4.2% of their free energies' mean size). In 189 reactions with no outer waters, ωB97M-V by Psi4 was 0.9 kJ/mol from the main method on average (1.3% of their free energies' mean size).", "runs": "The runs below include those on rival forms, whose warnings needn't apply to the forms that are used."}, "results": [{"model": "with 12 outer waters", "equation": "[Cu(H₂PO₂)(H₂O)₅]⁺ + e⁻ ⇌ [Cu(H₂PO₂)(H₂O)₂] + 3 H₂O", "known_error": "Against 76 potentials that were measured, or follow from measured constants, ωB97M-V's values with 12 outer waters were 0.20 V off on average (34% of their mean size), with a mean error of +0.12. The other methods' average misses were: PBE0-D3(BJ) 0.19, r²SCAN-D4 0.31, CCSD(T) 0.08 (on 12). Between like-charged cases that differ only in the ion or the ligand, the 104 changes were off by 35% of their measured mean size, and 96% of the 83 of 0.2 V or more had the right sign. Within one oxidation state, the 46 changes were off by 14% of their measured mean size, and 100% of the 35 of 0.2 V or more had the right sign. The check of ωB97M-V, whose marks were 0.3 V, 50% and 85%, was passed. For the 4 with this case's charges, the mean error was +0.19. For the 12 with this ion, the mean error was −0.09, with a standard deviation of 0.09. Too few have this ligand to give an error for those.", "scatter": "Independent searches of one solute's outer waters scatter by about 6 kJ/mol, which here is a standard deviation of about 0.08 in the value.", "standard potential against the hydrogen electrode, in V": {"ωB97M-V": 0.15, "PBE0-D3(BJ)": 0.28, "r²SCAN-D4": 0.05}, "agreement": "The 3 methods agree in sign, and span 0.23, or 153% of ωB97M-V's value. They share the structures and the model of the water, whose errors aren't in that spread."}, {"model": "with no outer waters", "equation": "[Cu(H₂PO₂)(H₂O)₅]⁺ + e⁻ ⇌ [Cu(H₂PO₂)(H₂O)₂] + 3 H₂O", "known_error": "Against 76 potentials that were measured, or follow from measured constants, ωB97M-V's values with no outer waters were 0.47 V off on average (83% of their mean size), with a mean error of +0.43. The other methods' average misses were: PBE0-D3(BJ) 0.36, r²SCAN-D4 0.27, LC-ωPBE-D3(BJ) 0.44, CCSD(T) 0.29 (on 12). Between like-charged cases that differ only in the ion or the ligand, the 104 changes were off by 29% of their measured mean size, and 99% of the 83 of 0.2 V or more had the right sign. Within one oxidation state, the 46 changes were off by 18% of their measured mean size, and 100% of the 35 of 0.2 V or more had the right sign. The check of ωB97M-V, whose marks were 0.3 V, 50% and 85%, was missed. For the 4 with this case's charges, the mean error was +0.48. For the 12 with this ion, the mean error was +0.38, with a standard deviation of 0.18. Too few have this ligand to give an error for those.", "standard potential against the hydrogen electrode, in V": {"ωB97M-V": 0.6, "PBE0-D3(BJ)": 0.42, "r²SCAN-D4": 0.2, "LC-ωPBE-D3(BJ)": 0.68}, "agreement": "The 4 methods agree in sign, and span 0.48, or 80% of ωB97M-V's value. They share the structures and the model of the water, whose errors aren't in that spread.", "in_another_continuum": {"ωB97M-V in C-PCM": 0.65}}], "free_energy's_parts_kJ_per_mol, with H₂ as the reductant": {"ωB97M-V energy in a vacuum": 999.1, "ωB97M-V SMD solvation": 163.7, "the protons' cited hydration": -1112.5, "B3LYP-D4 nuclear motion, with spin and symmetry": -108.2, "total with no outer waters": -57.8, "ωB97M-V change to the model with outer waters": 43.4, "total with 12 outer waters": -14.4}, "species": [{"species": "[Cu(H₂PO₂)(H₂O)₅]⁺", "spin": "doublet", "spins_tried": ["doublet"], "ωB97M-V_⟨S²⟩": 0.751, "coordination_number": 6, "shape": "octahedral", "opposite_each_other": ["H₂O and H₂O", "H₂O and H₂O", "H₂O and O of H₂PO₂"], "bonds_to_the_centre": [{"donor": "O of H₂PO₂", "B3LYP-D4_lengths_Å": [1.957], "ωB97M-V_bond_orders": [0.24]}, {"donor": "H₂O", "B3LYP-D4_lengths_Å": [2.032, 2.042, 2.052, 2.351, 2.366], "ωB97M-V_bond_orders": [0.17, 0.18, 0.16, 0.07, 0.07]}], "ωB97M-V_charges_e": {"Cu": 1.45, "H₂PO₂": -0.74, "H₂O, on average": 0.06}, "ωB97M-V_spin_on_the_centre": 0.8, "most_positive_proton": {"on": "O", "ωB97M-V_charge_e": 0.44, "B3LYP-D4_bond_length_Å": 0.972}, "ωB97M-V_levels_eV": {"highest filled": -10.5, "lowest empty": -0.806}, "ωB97M-V_dipole_D": 11.27, "ωB97M-V_SMD_solvation_energy_kJ_per_mol": -349.5, "B3LYP-D4_zero_point_energy_kJ_per_mol": 393.3, "symmetry_number": 4, "searched": {"relaxations by the learned potential": 176, "constitutions ranked by DFT": 13, "forms that DFT began to relax": 9}, "other_forms": [{"form": "[Cu(H₂PO₂)(H₂O)₄]⁺", "spin": "doublet", "shape": "square pyramidal", "donors": {"O of H₂PO₂": 1, "H₂O": 4}, "free_energy_above_it_with_no_outer_waters_kJ_per_mol": {"ωB97M-V": 3.2, "PBE0-D3(BJ)": 0.1, "r²SCAN-D4": 2.9, "LC-ωPBE-D3(BJ)": -2.5}}, {"form": "[Cu(H₂PO₂)(H₂O)₃]⁺", "spin": "doublet", "shape": "square planar", "donors": {"O of H₂PO₂": 1, "H₂O": 3}, "free_energy_above_it_with_no_outer_waters_kJ_per_mol": {"ωB97M-V": 15.4, "PBE0-D3(BJ)": 10.1, "r²SCAN-D4": 16.4, "LC-ωPBE-D3(BJ)": 6.0}}], "B3LYP-D4_harmonic_wavenumbers_cm⁻¹": "61i 30 41 66 71 79 94 100 108 111 126 142 156 160 168 181 195 224 260 305 317 353 370 376 380 383 415 476 493 522 627 644 658 797 902 946 1007 1083 1113 1169 1569 1572 1574 1578 1596 2441 2454 3163 3733 3738 3764 3765 3786 3806 3814 3841 3843", "B3LYP-D4_atoms_Å": "Cu 0.000 0.000 0.000; O 1.174 -0.324 -1.532; P 1.062 0.355 -2.906; O -0.345 0.560 -3.419; H 1.820 -0.431 -3.793; H 1.742 1.587 -2.850; O -1.671 0.068 -1.171; O 0.162 2.357 -0.119; O -1.121 0.299 1.668; O -0.284 -2.305 0.361; O 1.655 -0.014 1.213; H -2.277 0.778 -0.905; H 1.086 2.643 -0.195; H 1.490 -0.415 2.083; H -1.951 -0.207 1.667; H -0.469 -2.541 1.284; H 2.383 -0.525 0.822; H -1.046 -2.646 -0.134; H -0.266 2.705 -0.918; H -1.358 0.294 -2.094; H -1.385 1.231 1.758", "its_clusters_with_outer_waters": [{"hydrogen_bonds_given_to_the_outer_waters": 9, "hydrogen_bonds_taken_from_them": 6, "ωB97M-V_charge_on_them_e": 0.3, "B3LYP-D4_bonds_to_the_centre_Å": {"O of H₂PO₂": [1.988], "H₂O": [2.003, 2.016, 2.031, 2.447, 2.477]}, "ωB97M-V_chemical_potential_less_that_with_no_outer_waters_kJ_per_mol": -17.6}], "the_first_cluster's_B3LYP-D4_atoms_Å": "Cu 0.000 0.000 0.000; O 1.430 -0.211 -1.365; P 1.475 0.293 -2.805; O 0.144 0.282 -3.547; H 2.418 -0.492 -3.491; H 1.998 1.598 -2.824; O -1.444 -0.163 -1.397; O -0.041 2.423 -0.340; O -1.380 0.202 1.437; O 0.126 -2.461 0.253; O 1.473 0.088 1.396; H -2.185 0.515 -1.319; H 0.888 2.687 -0.156; H 1.125 -0.174 2.296; H -2.113 -0.466 1.429; H -0.298 -2.705 1.107; H 2.112 -0.638 1.166; H -0.454 -2.814 -0.453; H -0.253 2.635 -1.277; H -1.019 -0.003 -2.276; H -1.812 1.092 1.396; O -1.140 2.746 -2.897; H -1.993 2.444 -2.531; H -0.746 1.936 -3.285; O 2.553 2.543 0.581; H 2.753 3.158 1.302; H 2.289 1.705 1.020; O 0.616 -0.890 3.740; H -0.035 -1.575 3.453; H 0.110 -0.275 4.292; O -3.309 -1.678 1.637; H -3.705 -2.066 0.815; H -4.056 -1.410 2.193; O -3.356 1.628 -1.306; H -4.164 1.060 -1.239; H -3.238 2.071 -0.439; O -5.428 -0.147 -1.267; H -5.057 -1.043 -1.085; H -6.103 -0.012 -0.584; O -0.701 -2.290 -4.311; H -1.302 -2.206 -5.067; H -0.423 -1.368 -4.103; O -2.308 2.708 1.032; H -2.422 3.404 1.695; H -1.426 2.853 0.602; O -1.075 -2.823 2.707; H -1.200 -3.683 3.134; H -1.971 -2.518 2.426; O 2.813 -2.155 0.672; H 3.096 -2.701 1.422; H 1.905 -2.471 0.449; O -1.814 -2.818 -1.800; H -1.779 -1.852 -1.600; H -1.501 -2.841 -2.733; O -4.294 -2.630 -0.718; H -3.476 -2.852 -1.230; H -4.847 -3.426 -0.728"}, {"species": "[Cu(H₂PO₂)(H₂O)₂]", "spin": "singlet", "coordination_number": 3, "shape": "distorted T-shaped", "opposite_each_other": ["H₂O and O of H₂PO₂"], "bonds_to_the_centre": [{"donor": "O of H₂PO₂", "B3LYP-D4_lengths_Å": [1.912], "ωB97M-V_bond_orders": [0.23]}, {"donor": "H₂O", "B3LYP-D4_lengths_Å": [1.971, 2.356], "ωB97M-V_bond_orders": [0.17, 0.06]}], "ωB97M-V_charges_e": {"Cu": 0.73, "H₂PO₂": -0.78, "H₂O, on average": 0.03}, "most_positive_proton": {"on": "O", "ωB97M-V_charge_e": 0.441, "B3LYP-D4_bond_length_Å": 0.971}, "ωB97M-V_levels_eV": {"highest filled": -8.658, "lowest empty": 0.614}, "ωB97M-V_dipole_D": 9.1, "ωB97M-V_SMD_solvation_energy_kJ_per_mol": -93.4, "B3LYP-D4_zero_point_energy_kJ_per_mol": 199.9, "symmetry_number": 1, "searched": {"relaxations by the learned potential": 176, "constitutions ranked by DFT": 13, "forms that DFT began to relax": 9}, "other_forms": [{"form": "[Cu(H₂PO₂)(H₂O)]", "spin": "singlet", "shape": "linear", "donors": {"O of H₂PO₂": 1, "H₂O": 1}, "free_energy_above_it_with_no_outer_waters_kJ_per_mol": {"ωB97M-V": -1.5, "PBE0-D3(BJ)": -1.1, "r²SCAN-D4": 2.8, "LC-ωPBE-D3(BJ)": -4.6}}], "B3LYP-D4_harmonic_wavenumbers_cm⁻¹": "32i 32 76 85 109 116 150 214 304 311 398 415 432 479 614 793 804 909 1016 1090 1128 1171 1580 1586 2422 2433 3351 3746 3811 3816", "B3LYP-D4_atoms_Å": "Cu 0.000 0.000 0.000; O -0.048 0.540 1.834; P -0.375 -0.308 3.068; O -0.708 -1.764 2.841; H 0.717 -0.195 3.951; H -1.434 0.331 3.742; O 0.247 -0.009 -1.955; O -0.497 -2.296 0.185; H 0.038 0.817 -2.422; H -1.369 -2.489 -0.194; H -0.252 -0.703 -2.417; H -0.644 -2.242 1.163", "forms_compared_with_outer_waters": {"about": "Each is from its own search, and as DFT left it. Their free energies are by ωB97M-V and B3LYP-D4's vibrations, since the learned potential's were in doubt here.", "forms": [{"form": "[Cu(H₂PO₂)(H₂O)₂]", "spin": "singlet", "shape": "T-shaped", "donors": {"O of H₂PO₂": 1, "H₂O": 2}, "free_energy_kJ_per_mol": 0}, {"form": "[Cu(H₂PO₂)(H₂O)]", "spin": "singlet", "shape": "linear", "donors": {"O of H₂PO₂": 1, "H₂O": 1}, "free_energy_kJ_per_mol": 1}]}, "its_clusters_with_outer_waters": [{"hydrogen_bonds_given_to_the_outer_waters": 4, "hydrogen_bonds_taken_from_them": 6, "ωB97M-V_charge_on_them_e": -0.05, "B3LYP-D4_bonds_to_the_centre_Å": {"O of H₂PO₂": [1.929], "H₂O": [1.948, 2.394]}, "ωB97M-V_chemical_potential_less_that_with_no_outer_waters_kJ_per_mol": -8.4}], "the_first_cluster's_B3LYP-D4_atoms_Å": "Cu 0.000 0.000 0.000; O 0.573 0.097 1.840; P 0.645 -1.144 2.738; O -0.432 -2.192 2.528; H 1.909 -1.737 2.578; H 0.617 -0.691 4.068; O -0.860 0.257 -1.728; O -0.770 -3.359 0.020; H -1.839 0.449 -1.655; H -1.619 -2.961 -0.266; H -0.797 -0.564 -2.293; H -0.651 -3.015 0.935; O 1.409 -1.823 -0.648; H 1.582 -1.672 -1.603; H 0.670 -2.473 -0.578; O -3.488 0.462 -1.422; H -3.980 0.487 -2.257; H -3.547 -0.477 -1.109; O -3.090 -1.462 2.189; H -3.541 -2.120 2.767; H -2.133 -1.650 2.325; O -3.290 -2.068 -0.416; H -3.297 -1.872 0.564; H -4.020 -2.689 -0.560; O -0.600 -1.913 -3.302; H -0.754 -2.714 -2.776; H 0.371 -1.874 -3.419; O 4.637 -0.649 -2.208; H 5.484 -0.561 -2.670; H 4.347 0.277 -1.984; O 1.233 1.516 -3.007; H 0.378 1.264 -2.592; H 1.015 2.120 -3.733; O 3.571 1.735 -1.469; H 3.362 1.519 -0.528; H 2.712 1.721 -1.944; O 2.111 -1.126 -3.295; H 3.063 -1.103 -3.050; H 1.844 -0.179 -3.302; O -4.062 -3.423 3.921; H -3.136 -3.719 4.110; H -4.473 -4.167 3.455; O -1.405 -3.951 4.377; H -0.987 -3.345 3.717; H -1.097 -4.838 4.137; O 3.971 -1.642 0.341; H 3.040 -1.844 0.086; H 4.380 -1.388 -0.515; O 3.238 0.922 1.159; H 3.565 0.012 0.956; H 2.308 0.775 1.425"}], "run_times": ["a search by a learned potential (OrbMol-v2, with a cheap continuum), with single points and forces by B3LYP-D4 in C-PCM water in PySCF, 2 runs (15 to 21 atoms): 227 to 534 s each on 8 vCPUs (AMD EPYC, Intel Xeon).", "relaxation of the likeliest forms by B3LYP-D4 in C-PCM water, in PySCF, 2 runs (15 to 21 atoms): 633 to 1,133 s each on 8 vCPUs (AMD EPYC, Intel Xeon).", "a search by a learned potential (OrbMol-v2, with a cheap continuum), with single points by B3LYP-D4 in C-PCM water in PySCF (3 atoms): 18 s on 8 vCPUs (AMD EPYC).", "relaxation of the likeliest forms by B3LYP-D4 in C-PCM water, in PySCF (3 atoms): 17 s on 4 vCPUs (AMD EPYC).", "vibrations by B3LYP-D4 in C-PCM water, in PySCF, 4 runs (2 to 12 atoms): 5 to 403 s each on 4 vCPUs (AMD EPYC).", "def2-TZVPD single points in PySCF, in four functionals in SMD water, and in ωB97M-V also in C-PCM and a vacuum, 10 runs (2 to 21 atoms): 5 to 819 s each on 4 vCPUs (AMD EPYC).", "vibrations by B3LYP-D4 in C-PCM water, in PySCF, 3 runs (15 to 21 atoms): 289 to 498 s each on 16 vCPUs (AMD EPYC, Intel Xeon).", "a search of outer waters by a learned potential (OrbMol-v2, with a cheap continuum), 4 runs (45 to 57 atoms): 566 to 1,209 s each on 32 vCPUs (AMD EPYC).", "relaxation with outer waters by B3LYP-D4 in C-PCM water, in PySCF (57 atoms): 743 s on 32 vCPUs (AMD EPYC).", "def2-TZVPD single points in PySCF, in three functionals in SMD water (57 atoms): 1,165 s on 32 vCPUs (AMD EPYC).", "vibrations with outer waters by B3LYP-D4 in C-PCM water, in PySCF, 9 runs (45 to 57 atoms): 1,168 to 2,813 s each on 32 vCPUs (AMD EPYC, Intel Xeon).", "a search for forms with more bound waters by a learned potential (OrbMol-v2, with a cheap continuum), with single points by B3LYP-D4 in C-PCM water in PySCF (15 atoms): 43 s on 8 vCPUs (AMD EPYC).", "relaxation with outer waters by B3LYP-D4 in C-PCM water, in PySCF, 3 runs (45 to 51 atoms): 629 to 1,378 s each on 16 vCPUs (AMD EPYC).", "def2-TZVPD single points in PySCF, in three functionals in SMD water, 3 runs (45 to 51 atoms): 791 to 1,942 s each on 16 vCPUs (AMD EPYC, Intel Xeon).", "relaxation by B3LYP-D4 in C-PCM water, in PySCF (2 atoms): 17 s on 4 vCPUs (AMD EPYC)."]}